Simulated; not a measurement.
{"formula": "Ba2PdAgSb2", "space_group": "P-6m2", "property": "Mössbauer parameters", "of": {"nucleus": "121Sb"}, "method": {"name": "r²SCAN+rVV10", "program": "dft", "known_error": "In our tests its isomer shifts missed 16 measured ones by 0.5 mm/s on average, and its quadrupole couplings missed 83 measured ones of various elements, three of them Sb's, by 10% in the median."}, "notes": ["The parameters are for atoms at rest. Velocities are for the γ ray of 37.13 keV. The coupling is eQVzz, for the ground level's tabulated quadrupole moment Q of −543 mb (Stone, IAEA, INDC(NDS)-0833, 2021). A site's number counts its element's sites in the structure's order.", "The isomer shift is against InSb, from the density at the nucleus by a straight line that is fitted to the measured shifts of 16 sites. In our tests that line put InSb itself at +0.47 mm/s, and not at zero. How well it ranks similar crystals hasn't been tested.", "Spin–orbit coupling is left out, which can move the gradients at and beside Sb. In our tests it moved some heavy elements' by next to nothing, and Bi's in Bi₂Se₃ by over half."], "values": {"sites": {"Sb1": {"isomer_shift_mm_per_s": 1.35, "quadrupole_coupling_mm_per_s": 7.54, "Vzz_1e21_V_per_m2": -17.2, "asymmetry": 0, "Vzz_axis": "along c"}, "Sb2": {"isomer_shift_mm_per_s": 1.32, "quadrupole_coupling_mm_per_s": 8.97, "Vzz_1e21_V_per_m2": -20.5, "asymmetry": 0, "Vzz_axis": "along c"}}, "mean_isomer_shift_mm_per_s": 1.33}, "structure": {"cell": {"a": 4.688, "c": 9.608}, "sites": [["Ba", "2g", 0, 0, 0.2434], ["Pd", "1c", "1/3", "2/3", 0], ["Ag", "1f", "2/3", "1/3", 0.5], ["Sb", "1d", "1/3", "2/3", 0.5], ["Sb", "1e", "2/3", "1/3", 0]], "relaxed_in": "r²SCAN+rVV10", "starting_structure": "a calculated one from the Open Quantum Materials Database"}, "ground_state": {"method": "r²SCAN+rVV10", "program": "dft", "energy_above_hull_meV_per_atom": 6, "magnetic_order": "none"}, "notes_on_the_results": {"notes": ["By Löwdin's projections, Sb1's valence shell holds 1.57 s and 4.03 p electrons, of which the p orbital along the axis of Vzz holds 1.45 electrons, and the two across it 1.29 each on average; Sb2's valence shell holds 1.52 s and 3.75 p electrons, of which the p orbital along the axis of Vzz holds 1.42 electrons, and the two across it 1.16 each on average. These counts move charge from anions to cations, so they compare only between sites with like neighbours, and to about 0.03 electron. In our tests such counts followed large changes of a gradient, but not always those of about 10%. In a few test crystals an s electron was worth about −19 mm/s of shift, and a p electron +1."]}, "run_times": {"this_property": ["r²SCAN+rVV10 single point with electric field gradients (6 atoms, 2,700 k-points): 21 s on 16 vCPUs (AMD EPYC).", "r²SCAN+rVV10 single point with electric field gradients (6 atoms, 1,372 k-points): 34 s on 4 vCPUs (AMD EPYC).", "r²SCAN+rVV10 single point (6 atoms, 605 k-points): 24 s on 4 vCPUs (AMD EPYC).", "Together these used 9.5 vCPU-minutes."]}}